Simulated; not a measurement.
{"formula": "Hg3Ga4I4", "space_group": "C2/m", "property": "relaxed structure and formation energy", "method": {"name": "r²SCAN+rVV10", "program": "our DFT code"}, "notes": ["DFT took every step of the relaxation. No distortion of lower symmetry was looked for, except any that an order of spins or orbitals brings, so the crystal may be unstable against one.", "The values with spin–orbit coupling rest on a further run, with no atom moved. All the others leave it out. In our tests on six compounds, our DFT code and VASP differed by 0.01 eV per atom on average in the coupling's effect on the formation energy.", "The hull is built from a list of measured and predicted phases of these elements, in the same method. Most of those were relaxed by a learned potential and then loosely by DFT, which in a few left the potential's cell as it was.", "A label such as Hg1 counts that element's sites, in the structure's order.", "The formation energy is relative to solid Hg, α-Ga and solid I₂.", "Our list of phases has no other structure of this formula, so none was compared."], "caution": "Some of these results are doubtful; see the notes after them.", "structure": {"cell": {"a": 25.687, "b": 6.286, "c": 4.489, "beta": 92.73}, "sites": [["Hg", "2a", 0, 0, 0], ["Hg", "4i", 0.4585, 0, 0.7537], ["Ga", "4i", 0.2046, 0, 0.212], ["Ga", "4i", 0.3865, 0, 0.2532], ["I", "4i", 0.1214, 0, 0.6803], ["I", "4i", 0.3033, 0, 0.7308]], "relaxed_in": "r²SCAN+rVV10", "before_relaxation": {"source": "a calculated one from the Alexandria database", "space_group": "C2/m", "cell": {"a": 27.816, "b": 6.495, "c": 4.661, "beta": 98.98}, "sites": [["Hg", "2a", 0, 0, 0], ["Hg", "4i", 0.4423, 0, 0.9276], ["Ga", "4i", 0.2018, 0, 0.2063], ["Ga", "4i", 0.3722, 0, 0.3641], ["I", "4i", 0.1241, 0, 0.6326], ["I", "4i", 0.2957, 0, 0.7918]]}}, "values": {"formation_energy_eV_per_atom": -0.15, "energy_above_hull_meV_per_atom": 122, "cohesive_energy_eV_per_atom": 1.98, "band_gap_eV": 0.0, "states_at_fermi_level_per_eV_per_atom": 0.03, "unenhanced_sommerfeld_coefficient_mJ_per_K2_per_mol_of_atoms": 0.06, "density_g_per_cm3": 6.37, "volume_Å3_per_atom": 32.91, "magnetic_order": "none", "formation_energy_with_spin_orbit_eV_per_atom": -0.13, "band_gap_with_spin_orbit_eV": 0.0, "states_at_fermi_level_with_spin_orbit_per_eV_per_atom": 0.03, "dimensions_of_bonding": 3, "is_polar": false, "nearest_neighbours_Å": {"Hg–Ga": 2.84, "Hg–Hg": 3.0, "Ga–I": 3.07}, "neighbours": {"Hg1": "4 Hg at 3.48 Å and 2 I at 3.50 Å", "Hg2": "2 Ga at 2.84 and 2.97 Å and 4 Hg (1 at 3.00, 1 at 3.19 and 2 at 3.48 Å)", "Ga1": "6 I at 3.07 to 3.41 Å [GaI₆ octahedron, uneven bonds, angles 83 to 96°]", "Ga2": "2 Hg at 2.84 and 2.97 Å and 4 I (2 at 3.10 and 2 at 3.16 Å) [GaI₄, all to one side, with angles of 83, 92, 93 and 167°]", "I1": "4 Ga (1 at 3.07, 1 at 3.13 and 2 at 3.16 Å) and 1 Hg at 3.50 Å", "I2": "6 Ga at 3.10 to 3.41 Å"}, "lowest_mixture_of_other_formulas": [{"formula": "GaI2", "space_group": "C2/m", "share_of_atoms": 0.545, "formation_energy_eV_per_atom": -0.499, "structure_is_by_analogy": true}, {"formula": "Hg", "share_of_atoms": 0.273}, {"formula": "Ga", "share_of_atoms": 0.182}], "energy_above_that_mixture_meV_per_atom": 122}, "notes_on_the_results": {"notes": ["The states at the Fermi level are averaged over about 0.1 eV. Its bands overlap so little that this average may be what gives it most of them, so they and the Sommerfeld coefficient are only rough.", "The crystal's relaxation moved far from the starting structure.", "Through its 6 I, Ga1 shares edges with 11 Ga, and corners with 4 Ga (Ga–I–Ga 168 to 176°). Through its 4 I, Ga2 shares edges with 5 Ga, and corners with 6 Ga (Ga–I–Ga 93 to 176°). That count leaves out Hg.", "The GaI₂ in the mixture lies 15 meV per atom below a measured form, which is in space group R3c (COD 1537330).", "No moments survive from a start with parallel spins.", "Any gap is under 0.05 eV, as the valence and conduction bands touch or nearly do.", "With spin–orbit coupling it has no gap, as the valence and conduction bands overlap by at least 0.08 eV. Without it there is none, as they overlap by at least 0.02 eV. The two overlaps come from different k-points, so a change in them needn't all be the coupling's.", "Its bands, in r²SCAN+rVV10, touch or overlap only slightly, and that functional can close a real gap."], "on_the_method": {"known_error": "On compounds with a large volume per atom in our tests, it missed measured formation enthalpies by 0.06 eV per atom and volumes by 1.7% on average. Its competing phases and elements may have used any of our builds. Put on one zero, their energies agreed within 0.13 meV per atom in nine of ten, but about one magnetic run in fifty ended in another state."}}, "run_times": {"relaxation_and_ground_state": ["The learned potential PET-MAD, first guess at the structure, which DFT may not use (11 atoms): 19 s on 4 vCPUs (Intel Xeon).", "Our DFT code, r²SCAN+rVV10 single point, 2 runs (11 atoms, spin-polarised): 10 s (25 k-points) and 37 s (30 k-points) on 4 vCPUs.", "Our DFT code, r²SCAN+rVV10 single point, 6 runs (11 atoms): from 7 s (120 k-points) to 15 s (96 k-points, spin-polarised, light settings) on 16 vCPUs (Intel Xeon), summing to 61 s.", "Our DFT code, r²SCAN+rVV10 relaxation, 6 runs (11 atoms): from 11 s (25 k-points, 6 steps) to 36 s (112 k-points, 8 steps) on 16 vCPUs (Intel Xeon), summing to 2.2 min.", "Our DFT code, r²SCAN+rVV10 relaxation (11 atoms, 15 k-points, 8 steps): 37 s on 4 vCPUs (Intel Xeon).", "Our DFT code, r²SCAN+rVV10 single point with band energies, 3 runs (11 atoms, 140 k-points): from 12 s (bands at 22 k-points) to 86 s (bands at 180 k-points) on 16 vCPUs (Intel Xeon), summing to 2.0 min.", "Our DFT code, r²SCAN+rVV10 single point with density of states (11 atoms, 60 k-points, 480-point k-mesh for the density of states): 22 s on 16 vCPUs (Intel Xeon).", "Our DFT code, r²SCAN+rVV10+SOC single point with density of states (11 atoms, 60 k-points, 480-point k-mesh for the density of states): 12 min on 16 vCPUs (Intel Xeon).", "Our DFT code, r²SCAN+rVV10+SOC single point with band energies (11 atoms, 60 k-points, bands at 13 k-points): 16 s on 16 vCPUs (AMD EPYC).", "Together these used 4.8 vCPU-hours."]}}